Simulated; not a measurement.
{"formula": "CaAt2", "space_group": "P-3m1", "property": "refractive index and optical absorption", "method": {"name": "r²SCAN with spin–orbit coupling, by independent particles, with the shift that would give HSE06's gap without the coupling, and without excitons, local fields or phonons", "program": "dft", "known_error": "In our tests it missed 15 measured gaps of compounds of Tl, Pb or Bi by 0.4 eV on average, mostly too low, and eight refractive indices were 4% too high."}, "notes": ["Each transition is smeared by 0.1 eV, which limits how well an onset is placed.", "Local fields would lower the index and the absorption most for light polarised perpendicular to its layers. In our tests on four layered semiconductors, that index less the one within the layers was 0.2 to 0.6 too high, so a large birefringence may be half the real one, and a small one many times too small or of the wrong sign.", "The onsets rest on HSE06's gap, which is too narrow in such halides, and leave out excitons, which lower a real edge and so take back part of that error. In our tests on five, that gap lay from 1.5 eV under the measured edge of absorption to 0.3 above it.", "The remaining notes are on the crystal's structure and ground state.", "Nearly all the compounds of At from which the hull is built are copies of like elements' compounds, so a missing competing phase is likelier than usual.", "Spin–orbit coupling, left out unless a result names it, is strong in At. In our r²SCAN tests it raised four astatides' formation energies by 0.2 eV per At atom, lowered KAtF₄'s by as much, and narrowed the astatides' gaps by up to 0.9 eV.", "The gap in r²SCAN+rVV10 is typically 20 to 30% too narrow, by our tests.", "With spin–orbit coupling a gap in r²SCAN+rVV10 is usually too narrow, so it needn't be nearer the real one than the gap without."], "values": {"refractive_index_at_long_wavelengths": 2.15, "electronic_permittivity": 4.62, "refractive_index_at_589_nm": 2.28, "refractive_index_at_589_nm_by_polarisation": {"across c": 2.29, "along c": 2.25}, "birefringence_at_long_wavelengths": 0.024, "birefringence_at_589_nm": 0.037, "abbe_number": 11, "onset_of_direct_absorption_at_1_per_μm_eV": 3.03, "onset_above_band_gap_eV": 0.11, "onset_of_direct_absorption_at_10_per_μm_eV": 3.7, "direct_absorption_at_589_nm_per_μm": 0, "efficiency_of_an_ideal_solar_cell_0.5_μm_thick_by_direct_absorption_percent": 4.3}, "structure": {"cell": {"a": 4.548, "c": 7.207}, "sites": [["Ca", "1a", 0, 0, 0], ["At", "2d", "1/3", "2/3", 0.2598]], "relaxed_in": "r²SCAN+rVV10", "starting_structure": "a guess, made by putting other elements into another crystal's structure, with its cell estimated from like compounds, by learned potentials and a fit to DFT's volumes"}, "ground_state": {"method": "r²SCAN+rVV10", "program": "dft", "energy_above_hull_meV_per_atom": 0, "magnetic_order": "none"}, "notes_on_the_results": {"notes": ["Every transition is moved up by 0.16 eV, which without the coupling would make the least direct gap 3.82 eV, as in HSE06. The coupling narrows r²SCAN's least direct gap by 0.89 eV, to 2.77 eV, which the shift makes 2.93 eV. It narrows r²SCAN's band gap by 0.90 eV, and the same change turns the 3.82 eV in HSE06 into 2.93 eV.", "The polarisations' onsets lie close together: their spread, from where one reaches 1 per μm to where all do, is 0.06 eV.", "Up to 10 eV, the mean ε₂, smoothed by 0.1 eV, has peaks of 6.5 at 5.5 eV and 3.8 at 9.0 eV.", "Sunlight (AM1.5G) offers 2.3 mA/cm² above the band gap of 2.93 eV, of which a film 500 nm thick on a mirror, with no reflection at its front, absorbs 1.8. With only the radiative loss of a perfect absorber with that gap, a film's efficiency would be 4.3%.", "Without the coupling, by the same functional and shift, absorption would reach 1 per μm at 3.94 eV, which is 0.12 eV above its band gap of 3.82 eV; the spread between polarisations would be 0.12 eV; the index at 589 nm would be 2.19; the Abbe number would be 16.4; a film's efficiency would be 0.1%."]}, "run_times": {"this_property": ["r²SCAN single point, 2 runs (3 atoms): 3 s (100 k-points) and 3 s (320 k-points) on 4 vCPUs (AMD EPYC).", "r²SCAN single point with band energies, 2 runs (3 atoms, 100 k-points): 4 s (bands at 25 k-points) and 6 s (bands at 68 k-points) on 4 vCPUs (AMD EPYC).", "HSE06 single point with band energies (3 atoms, 48 k-points, bands at 2 k-points): 11 s on 16 vCPUs (AMD EPYC).", "r²SCAN+SOC single point with band energies (3 atoms, 100 k-points, with a search for the band edges over many further k-points): 27 s on 16 vCPUs (AMD EPYC).", "r²SCAN+SOC single point with independent-particle optics (3 atoms, 144 k-points, 18,000-point k-mesh for the optics, 56 empty bands): 9.3 min on 32 vCPUs (AMD EPYC).", "r²SCAN single point with independent-particle optics (3 atoms, 144 k-points, 18,000-point k-mesh for the optics, 28 empty bands): 1.8 min on 16 vCPUs (AMD EPYC).", "r²SCAN single point with independent-particle optics (3 atoms, 144 k-points, 28 empty bands, k·p interpolation between the k-points): 3.6 min on 4 vCPUs (Intel Xeon).", "Together these used 5.9 vCPU-hours."]}}